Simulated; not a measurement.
{"formula": "SrPdSn", "space_group": "P2_1/c", "property": "Mössbauer parameters", "of": {"nucleus": "119Sn"}, "method": {"name": "r²SCAN", "program": "dft", "known_error": "In our tests its isomer shifts missed 27 measured ones by 0.12 mm/s on average, and its splittings were typically a quarter off, and too large for tin(II)."}, "notes": ["The parameters are for atoms at rest. Velocities are for the γ ray of 23.87 keV. The splitting has the sign of eQVzz, for the excited level's tabulated quadrupole moment Q of −132 mb (Stone, IAEA, INDC(NDS)-0833, 2021).", "The isomer shift is against CaSnO₃ or SnO₂, from the density at the nucleus by a straight line that is fitted to the measured shifts of 27 sites. How well it ranks similar crystals hasn't been tested.", "Spin–orbit coupling is left out, which can move the gradients at and beside Sn. In our tests it moved some heavy elements' by next to nothing, and Bi's in Bi₂Se₃ by over half.", "Where the asymmetry is near 1, the signs and Vzz's axis say little."], "values": {"sites": {"Sn": {"isomer_shift_mm_per_s": 1.87, "quadrupole_splitting_mm_per_s": 1.34, "Vzz_1e21_V_per_m2": -14.1, "asymmetry": 0.96, "Vzz_axis": "at 27° to its shortest bond (to Pd)"}}}, "structure": {"cell": {"a": 6.683, "b": 6.796, "c": 8.372, "beta": 122.47}, "sites": [["Sr", "4e", 0.2135, 0.1399, 0.4146], ["Pd", "4e", 0.3718, 0.5948, 0.3188], ["Sn", "4e", 0.2436, 0.6265, 0.5669]], "relaxed_in": "r²SCAN", "starting_structure": "a calculated one from the Alexandria database"}, "ground_state": {"method": "r²SCAN", "program": "dft", "energy_above_hull_meV_per_atom": 0, "magnetic_order": "none"}, "notes_on_the_results": {"notes": ["By Löwdin's projections, Sn's valence shell holds 1.35 s and 2.93 p electrons, of which the p orbital along the axis of Vzz holds 1.06 electrons, and the two across it 0.94 each on average. These counts move charge from anions to cations, so they compare only between sites with like neighbours, and to about 0.03 electron. In our tests an imbalance of under 0.2 electron followed the gradient poorly. In a few test crystals an s electron was worth about +3.6 mm/s of shift, and a p electron −0.4."]}, "run_times": {"this_property": ["r²SCAN single point with electric field gradients, 2 runs (12 atoms): 15 s (280 k-points) and 29 s (630 k-points) on 16 vCPUs (AMD EPYC).", "r²SCAN single point (12 atoms, 280 k-points): 25 s on 16 vCPUs (AMD EPYC).", "Together these used 18 vCPU-minutes."]}}